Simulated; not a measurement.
{"material": "amorphous Sb₃₈S₂₄Te₂₄Se₁₄", "nominal_atomic_percent": {"S": 24.0, "Sb": 38.0, "Se": 14.0, "Te": 24.0}, "how_its_cells_were_made": "A learned potential (a NEP) cooled 6 melts of about 100 atoms (starting temperature 1200 K) at 0.7 K/ps, under 0.3 GPa, and another, PET-MAD, annealed them. VASP, in r²SCAN+rVV10 without spin, then relaxed each glass's atoms and volume at 0 K. The melts were cooled under a load, which was chosen to bring six trial glasses near their measured densities. So fast a quench leaves more disorder than a real glass has, and the composition may really crystallise or unmix.", "cell": "Number 2 of 6. One cell's values scatter about the glass's.", "atoms_in_the_cell": {"S": 24, "Sb": 38, "Se": 14, "Te": 24}, "structure": {"method": "A learned potential's quench, last relaxed in r²SCAN+rVV10 by our DFT code.", "cubic_cell_side_angstrom": 14.589, "positions_angstrom": {"S": [[10.86, 4.1, 2.38], [13.84, 10.39, 13.65], [8.38, 2.69, 8.96], [14.27, 2.17, 5.35], [1.08, 4.52, 14.53], [6.07, 5.56, 8.89], [4.47, 3.42, 0.84], [0.47, 7.83, 5.06], [10.08, 13.32, 1.8], [2.05, 3.07, 8.05], [6.8, 6.38, 1.04], [11.04, 7.06, 0.69], [11.38, 12.29, 12.47], [3.43, 7.28, 1.32], [1.15, 14.09, 7.06], [10.24, 0.89, 13.98], [3.69, 13.57, 11.67], [7.54, 1.54, 0.68], [11.69, 10.23, 2.01], [4.7, 10.81, 2.61], [1.19, 11.41, 10.34], [9.18, 5.95, 7.45], [5.22, 13.48, 0.5], [9.02, 13.88, 7.67]], "Sb": [[6.14, 3.26, 9.74], [3.73, 9.62, 11.18], [10.48, 1.45, 2.4], [9.61, 5.08, 0.24], [14.03, 9.78, 11.2], [10.43, 12.11, 6.54], [12.36, 14.42, 13.15], [7.69, 0.93, 6.35], [1.36, 12.97, 12.24], [14.18, 9.63, 6.56], [5.34, 8.28, 0.26], [11.59, 6.53, 7.99], [3.1, 12.37, 1.45], [5.89, 1.38, 2.49], [4.47, 0.61, 13.42], [4.52, 5.1, 6.7], [5.14, 5.33, 2.53], [0.54, 2.75, 12.72], [3.08, 9.25, 3.77], [9.56, 11.21, 2.87], [9.65, 4.48, 4.59], [10.64, 9.45, 14.5], [0.75, 6.0, 6.75], [1.06, 8.87, 14.47], [6.67, 11.61, 8.48], [2.78, 1.27, 9.6], [13.41, 0.39, 6.91], [8.48, 7.94, 6.17], [8.31, 13.89, 14.44], [5.22, 12.71, 5.05], [1.16, 12.8, 4.79], [11.93, 7.71, 3.84], [10.27, 12.99, 10.32], [2.12, 2.94, 1.46], [2.05, 1.92, 5.85], [12.98, 6.26, 12.8], [6.96, 7.54, 10.34], [9.18, 2.02, 11.29]], "Se": [[5.92, 11.25, 11.82], [1.18, 7.93, 11.83], [6.84, 3.48, 3.74], [9.31, 7.48, 3.68], [11.57, 9.18, 5.98], [1.98, 0.74, 14.46], [2.93, 6.73, 7.9], [3.02, 10.47, 13.87], [11.29, 0.77, 10.28], [2.92, 14.25, 3.53], [7.06, 11.02, 5.96], [14.41, 8.09, 8.56], [7.42, 14.21, 4.05], [8.28, 10.17, 0.83]], "Te": [[12.16, 3.95, 9.14], [9.03, 9.93, 9.11], [13.54, 13.34, 0.95], [14.3, 4.91, 10.59], [4.98, 9.31, 8.51], [7.46, 14.37, 11.49], [11.18, 7.67, 11.11], [13.29, 1.32, 1.84], [12.37, 13.3, 4.82], [11.65, 3.85, 13.27], [2.87, 10.96, 6.18], [0.21, 0.49, 10.5], [12.46, 12.13, 8.54], [5.1, 14.28, 7.41], [10.49, 1.83, 5.32], [8.84, 5.78, 11.79], [4.75, 7.1, 12.19], [5.89, 7.1, 5.14], [0.77, 10.43, 2.63], [3.08, 3.24, 11.62], [2.35, 4.69, 4.6], [12.32, 5.26, 5.36], [6.7, 3.89, 12.41], [8.13, 10.01, 11.84]]}}, "density": {"method": "The volume that VASP's r²SCAN+rVV10 gave after the learned potential's quench.", "known_error": "It was about 4% under the measured density in 32 chalcogenide glasses and films.", "g_per_cm3": 5.12}, "thermal_conductivity": {"method": "Calculated by the harmonic theory of Allen and Feldman, in r²SCAN+rVV10 without spin, by our plane-wave PAW DFT code. That relaxed the cell's atoms again at its volume, to 0.003 eV/Å, and found its force constants by perturbation theory, at 300 eV and Γ. They were interpolated to 4×4×4 wavevectors, with the long-ranged forces of the Born charges. A mode's diffusivity sums its couplings to the others by the heat flux, and we gave that sum's delta function a Gaussian's standard deviation of 0.34 meV, which is four spacings of the lower half of the modes. The modes have Bose–Einstein statistics, and the structure is frozen at every temperature. Anharmonicity, the long free paths of sound waves, any electrons' heat and a film's interfaces are left out.", "known_error": "It usually reads low, and it failed its check on changes. For about 35 chalcogenide glasses and films at room temperature, it gave a median of about 0.75 of the measured value, and 0.6 to 1.15 for eight in ten. Most bulk selenides read about 0.7, as did Ge₂Sb₂Te₅, the best-measured film, while one laboratory's films and two Te-rich glasses mostly read high. It followed the changes among bulk Ge–Ga–Se glasses, but among like tellurides it did worse than assuming none. Other temperatures are unchecked, and many such glasses soften or crystallise below 600 K.", "cautions": ["Some of these results are doubtful; see the notes after them."], "at_300_k_w_per_m_k": 0.189, "along_x_y_and_z_at_300_k_w_per_m_k": [0.175, 0.196, 0.197], "by_temperature_w_per_m_k": {"100 K": 0.169, "150 K": 0.181, "200 K": 0.185, "250 K": 0.188, "300 K": 0.189, "400 K": 0.191, "500 K": 0.192, "600 K": 0.192}, "notes_on_the_results": {"cautions": ["In this cell, some interpolated modes away from Γ are imaginary, and are left out."]}}, "run_times": ["r²SCAN+rVV10 relaxation, perturbation theory with a field and Allen–Feldman sums in our DFT code (100 atoms): 1,068 s on 16 vCPUs (AMD EPYC)."]}